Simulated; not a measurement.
{"formula": "ZnGaAlSe4", "space_group": "I-4", "property": "elastic stiffness", "method": {"name": "r²SCAN, from the stresses under strains of about 1% with the atoms relaxed, at 0 K", "program": "dft", "known_error": "In our tests of r²SCAN on semiconductors and insulators without moments, the bulk modulus was typically 6% from the measured one (167 crystals), and the shear modulus 4%, mostly too high (57)."}, "notes": ["The constants are the independent ones, in Voigt's notation, with x along a and y in the plane of a and b.", "The first three moduli are a polycrystal's, as Hill's means of Reuss's and Voigt's bounds, and they give the sound speeds and the Debye temperature. The hydrostatic bulk modulus is a single crystal's, in the limit of zero pressure. The minimum conductivity is Cahill's estimate of what vibrations alone would carry in the same solid fully disordered, at high temperature, and isn't the crystal's.", "An elastically stable crystal can still have unstable vibrations.", "The remaining notes are on the crystal's structure and ground state.", "The gap in r²SCAN is typically 20 to 30% too narrow, by our tests."], "structure": {"cell": {"a": 5.573, "c": 10.901}, "sites": [["Zn", "2a", 0, 0, 0], ["Ga", "2b", 0, 0, 0.5], ["Al", "2c", 0, 0.5, 0.25], ["Se", "8g", 0.2385, 0.2542, 0.6327]], "relaxed_in": "r²SCAN", "starting_structure": "a calculated one, made by putting other elements into a structure from the Materials Project or the Crystallography Open Database and relaxing it with the learned potential PET-OMat"}, "values": {"bulk_modulus_GPa": 44.8, "shear_modulus_GPa": 27.8, "young_modulus_GPa": 69.0, "poisson_ratio": 0.24, "elastically_stable": true, "elastic_constants_GPa": {"C11": 66.8, "C12": 31.3, "C13": 34.5, "C33": 69.5, "C44": 38.8, "C66": 37.7, "C16": 0.5}, "density_g_per_cm3": 4.69, "hydrostatic_bulk_modulus_GPa": 44.8, "bulk_modulus_bounds_GPa": [44.8, 44.8], "shear_modulus_bounds_GPa": [25.6, 29.9], "universal_anisotropy_index": 0.84, "bulk_over_shear_modulus": 1.62, "young_moduli_along_x_y_z_GPa": [45.6, 45.6, 45.2], "linear_compressibilities_along_x_y_z_per_TPa": [7.89, 7.89, 6.56], "longitudinal_sound_speed_km_per_s": 4.18, "transverse_sound_speed_km_per_s": 2.43, "mean_sound_speed_km_per_s": 2.7, "debye_temperature_K": 278, "minimum_lattice_thermal_conductivity_W_per_m_K": 0.6}, "ground_state": {"method": "r²SCAN", "program": "dft", "energy_above_hull_meV_per_atom": 2, "magnetic_order": "none"}, "run_times": {"this_property": ["r²SCAN relaxation in a fixed cell for the elastic constants, 4 runs (7 atoms, 128 k-points): from 9 s (5 steps) to 14 s (4 steps) on 16 vCPUs (AMD EPYC), summing to 45 s.", "r²SCAN relaxation in a fixed cell for the elastic constants (7 atoms, 128 k-points, 3 steps): 9 s on 4 vCPUs (AMD EPYC 9R45).", "Together these used 13 vCPU-minutes."]}}